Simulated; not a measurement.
{"property": "XPS core-level shifts at a defect", "host": "monoclinic HfO₂", "formula": "HfO2", "space_group": "P2_1/c", "defect": "Y on a site of Hf", "symbol": "Y_Hf(-1)", "charge": -1, "series": ["Core-level shifts of the host's atoms around a guest on a site of Hf in monoclinic HfO₂"], "method": "Every value is calculated by DFT, and not measured, in the plane-wave PAW program VASP 6.6.1. The cell has 144 sites, on a lattice from r²SCAN in our DFT code, with one mean-value k-point, a cutoff of 410 eV and the PAW files Hf_sv_GW, O and Y_sv. The start is the lowest state of this charge in an earlier search of many sites, shapes and spins, in r²SCAN and HSE06. Its relaxation is in the meta-GGA r²SCAN, as a closed shell. That state's bonds, charges and core levels are used to choose at most three atoms, within 5.5 Å of the defect. On that structure, r²SCAN, the screened hybrid HSE06 and the GGA PBEsol give each one's binding energy as the difference of two total energies (ΔSCF), without and with a whole core hole. Its electron leaves the cell, the valence electrons relax, and the atoms and the other core electrons are held. The hole has no spin, and there is no spin–orbit coupling. Such an energy holds a constant of the PAW file, so only its shift is given, from a reference in the same supercell. Our own code aligns each cell with the perfect one by its far atoms' core levels, and takes out the potential of a charged defect's images, as Kumagai and Oba's point charges (Phys. Rev. B 89, 195205) in the crystal's calculated static permittivity. Bader charges are from critic2, with the smooth valence density summed in the whole density's basins, so they can differ from all-electron ones. The warm-ups start from neutral atoms' density, which in a charged cell draws a harmless warning from VASP's mixer (BRMIX).", "definitions": "A positive shift is to a higher binding energy. It's that between two peaks of one sample, with one Fermi level, in the limit of few defects. A defect that moves the Fermi level also moves all the peaks together, which isn't counted. A charged defect's own potential is counted, with no screening by free carriers or by a nearby defect of the other sign. The initial-state part is from the Kohn–Sham core level in the ground state, and the screening part is the rest, which is negative where the electrons screen the hole better than at the reference. The final state is the one that an SCF with a closed shell reached, and there are no satellites, widths or intensities. Few atoms lie beside a dilute defect, so a shift doesn't show that its peak could be seen. A small v is a vacancy.", "lab_check": "This method missed its lab check, whose mark was a mean miss of 25%. On 36 shifts of a host's atom with one or two known bonds changed, r²SCAN's mean miss was 0.63 eV, or 56% of the measured shifts' mean size (59% in HSE06 and 52% in PBEsol). Of the 34 that were measured at 0.3 eV or more, it gave 33 the right sign and 1 almost no shift, but it gave the smaller shift of Si–H in silicon the wrong sign. All are lines of O, C, Si, Ge or As, so no metal's line was checked, and none was measured at a lone defect in a bulk crystal. They are of the same bond at a surface, at an interface or in a film, where its strain, screening and charge differ. Our shift was too large in 13 of the 14 where our defect was charged (mostly O–H), and too small in 15 of the 22 where it was neutral. On 6 shifts between two forms of a guest, mostly in heavily doped or implanted samples, r²SCAN's mean miss was 2.55 eV (89%), with every sign right. Most of that miss is from two shifts in SiO₂ between forms of opposite charge, which it made about 2.5 times too large.", "known_error": "In our tests in r²SCAN, a cell about twice as large moved 35 shifts at 16 charged defects by a mean 0.02 eV (1.5% of their mean size) and at most 0.08, and 12 shifts at 6 neutral ones by a mean 0.04 eV (6%) and at most 0.15, at a deep defect in silicon. A cutoff of 600 eV with harder PAW files for the light elements moved 20 shifts by a mean 0.01 eV (0.7%). Like atoms' core levels in the perfect cells differ by up to 0.04 eV, and mostly by under 0.01, so a shift of under 0.1 eV means little. Searching 61 defects again, with three times the random moves, found a lower state at 7 of their 183 stable charges (4%).", "notes": ["Y's own line isn't given, as this defect is the reference for Y's other forms in this crystal.", "In our tests on a few gas molecules, this PAW file for Hf, with its frozen core, made Hf 4f shifts from the HfO₂ molecule's line about 0.3 eV (19%) larger than all-electron ΔSCF's in PySCF."], "lines": [{"line": "O 1s", "atom": "O3", "which": "the O whose bonds the defect changes most, or one of several such, which is on or near a site of its own, 2.2 Å from the nearest part of the defect", "neighbours_in_r²SCAN": "2 Hf at 1.99 to 2.08 Å and 1 Y at 2.17 Å", "Bader_charge_in_r²SCAN_e": -1.31, "against": "the line of O on the same kind of site in the perfect crystal", "shift_eV": {"r²SCAN": -0.58, "HSE06": -0.6, "PBEsol": -0.55}, "shift_from_the_mean_line_of_all_its_sites_eV": {"r²SCAN": -0.82, "HSE06": -0.86, "PBEsol": -0.79}, "agreement_between_methods": "The three methods agree on the sign. They span 0.05 eV, or 9% of their mean size.", "parts_in_r²SCAN_eV": {"initial_state": -0.62, "screening": 0.04}, "alignment_and_images_included_in_r²SCAN_eV": -0.22, "reference_sites_in_r²SCAN": [{"share": 0.5, "neighbours": "4 Hf at 2.14 to 2.25 Å", "Bader_charge_e": -1.35, "shift_from_the_mean_eV": 0.24}, {"is_this_atom's": true, "share": 0.5, "neighbours": "3 Hf at 2.04 to 2.14 Å", "Bader_charge_e": -1.29, "shift_from_the_mean_eV": -0.24}]}, {"line": "Hf 4f", "atom": "Hf9", "which": "of the Hf at and around the defect, the one with the largest initial-state shift, which is on or near a site of its own, 3.3 Å from the nearest part of the defect", "neighbours_in_r²SCAN": "7 O at 2.03 to 2.25 Å", "Bader_charge_in_r²SCAN_e": 2.64, "against": "the line of Hf in the perfect crystal", "shift_eV": {"r²SCAN": -0.31, "HSE06": -0.32, "PBEsol": -0.3}, "agreement_between_methods": "The three methods agree on the sign. They span 0.02 eV, or 6% of their mean size.", "parts_in_r²SCAN_eV": {"initial_state": -0.31, "screening": 0.0}, "alignment_and_images_included_in_r²SCAN_eV": -0.22, "reference_sites_in_r²SCAN": [{"neighbours": "7 O at 2.04 to 2.25 Å", "Bader_charge_e": 2.65}]}], "structure_in_r²SCAN": {"shape": "One Y lies on a 7-fold site of Hf, with 7 O at 2.16 to 2.35 Å.", "largest_force_eV_per_Å": 0.02, "triplet_above_the_closed_shell_at_this_structure_and_k_point_eV": 4.7, "nearest_and_most_shifted_atoms": {"columns": "atom, x, y and z (Å from the defect's middle), Bader charge (e), and initial-state shift (eV; Hf 4f and O 1s) from its own site in the perfect crystal, or for one of the defect's own atoms from its reference", "rows": ["Y1 0.000 0.000 0.000 +2.23 –", "O2 -1.842 -1.085 -0.338 -1.31 -0.52", "O3 -1.202 1.646 0.742 -1.31 -0.62", "O4 0.714 -1.522 1.482 -1.36 -0.43", "O5 -0.782 0.708 -2.013 -1.30 -0.48", "O6 1.649 1.204 -1.060 -1.37 -0.46", "O7 1.159 -1.591 -1.246 -1.36 -0.34", "O8 1.187 1.122 1.688 -1.36 -0.43", "Hf9 -2.471 -0.403 -2.195 +2.64 -0.31", "Hf10 -0.444 2.202 2.596 +2.64 -0.28", "Hf11 2.234 -2.571 0.428 +2.65 -0.20", "Hf12 2.203 2.614 0.417 +2.65 -0.20", "Hf13 0.436 2.181 -2.631 +2.64 -0.28", "Hf14 2.650 -0.395 -2.195 +2.65 -0.22", "Hf15 1.788 -0.401 3.038 +2.64 -0.21", "O16 3.399 -1.043 -0.287 -1.30 -0.21", "O17 -4.117 -1.521 -1.224 -1.35 -0.33"]}, "primitive_cell_Å": ["5.1136 0.0000 -0.0068", "0.0000 5.1816 0.0000", "-0.8647 0.0000 5.2237"], "supercell_matrix": [[-1, 2, -1], [1, 2, 1], [2, -1, -1]], "nearest_image_Å": 12.4}, "run_times": ["r²SCAN relaxation in VASP, with core levels and a triplet's single point (144 atoms): 783 s on 16 vCPUs (AMD EPYC).", "r²SCAN relaxation of the perfect cell in VASP, with core levels and Bader charges (144 atoms): 341 s on 16 vCPUs (AMD EPYC).", "r²SCAN single point in VASP, and its Bader charges in critic2, 2 runs (144 atoms): 262 to 274 s each on 16 vCPUs (AMD EPYC, Intel Xeon).", "r²SCAN single points without a core hole and with each, in VASP, from a semilocal warm-up, 3 runs (144 atoms): 580 to 1,410 s each on 16 vCPUs (AMD EPYC, Intel Xeon).", "HSE06 single point without a core hole, in VASP, from a semilocal warm-up, 2 runs (144 atoms): 1,096 to 1,991 s each on 16 vCPUs (Intel Xeon).", "HSE06 single point with a core hole, in VASP, from a semilocal warm-up, 5 runs (144 atoms): 1,254 to 1,667 s each on 16 vCPUs (AMD EPYC, Intel Xeon).", "PBEsol single points without a core hole and with each, in VASP, from a semilocal warm-up, 3 runs (144 atoms): 370 to 570 s each on 16 vCPUs (AMD EPYC).", "PBEsol single point without a core hole, in VASP, from a semilocal warm-up (144 atoms): 222 s on 16 vCPUs (AMD EPYC)."]}